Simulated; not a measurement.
{"series": "the step the O vacancy + H₂ → 2 H on its cations, at the O vacancy of amorphous SiO₂ in a stack of amorphous Al₂O₃ on amorphous SiO₂, by its depth at interface 1, amorphous Al₂O₃ under amorphous SiO₂", "what_changes": "its depth, and with it the local bonds and strain, which differ from site to site", "about": "These values are gathered from the members' own records, and the series may have further members that aren't given here. A pair of members is compared in the methods that have both. The methods disagree on it if two put it in opposite orders, each by more than any stated margin, and it's otherwise too close to tell if one is within that margin. Signs are counted likewise. A percentage is null where the mean size is within the margin. Agreement between methods doesn't show that they're right.", "quantities": [{"quantity": "the barrier from the start, in eV", "methods_and_checks": ["Plane-wave PAW DFT, with waves that fade out about a cutoff of 510 eV and end at 561, the one k-point (¼, ¼, ¼) and 0.01 eV of Gaussian smearing. A learned potential proposed each route, and r²SCAN and HSE06 each relaxed its ends and its elastic band, unless a member's note says otherwise. The other hybrids are single points on HSE06's path, and the other functionals on r²SCAN's. Each member has its own lowest route, so the partner atoms can differ, as well as what the series changes. A route has a start and an end. Each is this route's own local minimum, with the reactants or the products side by side, and their lowest form can lie well under it. A site alone was relaxed once from the clean stack's structure, with no search for lower forms. Against 10 measured activation energies of H₂'s reaction with dangling bonds and of the H's loss, with zero-point terms, HSE06 was 0.35 eV off on average (16% of their size). That missed our marks, but beat predicting no change between like cases. The others' mean misses were: HISS 0.36 eV (17%), r²SCAN 0.39 eV (18%). At the Si and Ge of a channel, its barriers counted from H₂ in the gas were on average 0.33 eV too low (21%), and its energies to free an H atom 0.48 eV too high (18%). Some of the measured barriers count from H₂ dissolved in the oxide, which could move that first error by 0.1 eV (6%) either way. Those are all in Si, SiGe, SiC or SiO₂, and no other material's, passivant's or step's energy was checked."], "members": [{"member": "at a depth of -0.6 Å (O128, which was bonded to one Al and one Si)", "HSE06": 0.71, "HISS": 0.85, "r²SCAN": 0.66, "r²SCAN+rVV10": 0.67, "RPBE": 0.58}, {"member": "at a depth of 0.5 Å (O196, which was bonded to one Al and one Si)", "HSE06": 2.44, "HISS": 2.54, "r²SCAN": 2.39, "r²SCAN+rVV10": 2.39, "RPBE": 2.58}], "agreement": {"margin": 0.05, "all methods": {"on_each_member's_sign": {"agree": 2, "disagree": 0}, "on_each_pair's_order": {"agree": 1, "disagree": 0}}, "HISS against HSE06": {"on_each_member's_sign": {"agree": 2, "disagree": 0}, "on_each_pair's_order": {"agree": 1, "disagree": 0}, "mean_difference": 0.12, "mean_absolute_difference_as_percent_of_the_mean_size": 7.6, "mean_absolute_difference_in_changes_between_members_as_percent_of_their_mean_size": 2.3}, "r²SCAN against HSE06": {"on_each_member's_sign": {"agree": 2, "disagree": 0}, "on_each_pair's_order": {"agree": 1, "disagree": 0}, "mean_difference": -0.05, "mean_absolute_difference_as_percent_of_the_mean_size": 3.2, "mean_absolute_difference_in_changes_between_members_as_percent_of_their_mean_size": 0.0}, "r²SCAN+rVV10 against HSE06": {"on_each_member's_sign": {"agree": 2, "disagree": 0}, "on_each_pair's_order": {"agree": 1, "disagree": 0}, "mean_difference": -0.045, "mean_absolute_difference_as_percent_of_the_mean_size": 2.9, "mean_absolute_difference_in_changes_between_members_as_percent_of_their_mean_size": 0.6}, "RPBE against HSE06": {"on_each_member's_sign": {"agree": 2, "disagree": 0}, "on_each_pair's_order": {"agree": 1, "disagree": 0}, "mean_difference": 0.005, "mean_absolute_difference_as_percent_of_the_mean_size": 8.6, "mean_absolute_difference_in_changes_between_members_as_percent_of_their_mean_size": 15.6}}}, {"quantity": "the reverse barrier, in eV", "methods_and_checks": ["Plane-wave PAW DFT, with waves that fade out about a cutoff of 510 eV and end at 561, the one k-point (¼, ¼, ¼) and 0.01 eV of Gaussian smearing. A learned potential proposed each route, and r²SCAN and HSE06 each relaxed its ends and its elastic band, unless a member's note says otherwise. The other hybrids are single points on HSE06's path, and the other functionals on r²SCAN's. Each member has its own lowest route, so the partner atoms can differ, as well as what the series changes. A route has a start and an end. Each is this route's own local minimum, with the reactants or the products side by side, and their lowest form can lie well under it. A site alone was relaxed once from the clean stack's structure, with no search for lower forms. Against 10 measured activation energies of H₂'s reaction with dangling bonds and of the H's loss, with zero-point terms, HSE06 was 0.35 eV off on average (16% of their size). That missed our marks, but beat predicting no change between like cases. The others' mean misses were: HISS 0.36 eV (17%), r²SCAN 0.39 eV (18%). At the Si and Ge of a channel, its barriers counted from H₂ in the gas were on average 0.33 eV too low (21%), and its energies to free an H atom 0.48 eV too high (18%). Some of the measured barriers count from H₂ dissolved in the oxide, which could move that first error by 0.1 eV (6%) either way. Those are all in Si, SiGe, SiC or SiO₂, and no other material's, passivant's or step's energy was checked."], "members": [{"member": "at a depth of -0.6 Å (O128, which was bonded to one Al and one Si)", "HSE06": 1.85, "HISS": 2.04, "r²SCAN": 1.82, "r²SCAN+rVV10": 1.81, "RPBE": 1.68}, {"member": "at a depth of 0.5 Å (O196, which was bonded to one Al and one Si)", "HSE06": 2.76, "HISS": 2.98, "r²SCAN": 2.74, "r²SCAN+rVV10": 2.73, "RPBE": 2.53}], "agreement": {"margin": 0.05, "all methods": {"on_each_member's_sign": {"agree": 2, "disagree": 0}, "on_each_pair's_order": {"agree": 1, "disagree": 0}}, "HISS against HSE06": {"on_each_member's_sign": {"agree": 2, "disagree": 0}, "on_each_pair's_order": {"agree": 1, "disagree": 0}, "mean_difference": 0.205, "mean_absolute_difference_as_percent_of_the_mean_size": 8.9, "mean_absolute_difference_in_changes_between_members_as_percent_of_their_mean_size": 3.3}, "r²SCAN against HSE06": {"on_each_member's_sign": {"agree": 2, "disagree": 0}, "on_each_pair's_order": {"agree": 1, "disagree": 0}, "mean_difference": -0.025, "mean_absolute_difference_as_percent_of_the_mean_size": 1.1, "mean_absolute_difference_in_changes_between_members_as_percent_of_their_mean_size": 1.1}, "r²SCAN+rVV10 against HSE06": {"on_each_member's_sign": {"agree": 2, "disagree": 0}, "on_each_pair's_order": {"agree": 1, "disagree": 0}, "mean_difference": -0.035, "mean_absolute_difference_as_percent_of_the_mean_size": 1.5, "mean_absolute_difference_in_changes_between_members_as_percent_of_their_mean_size": 1.1}, "RPBE against HSE06": {"on_each_member's_sign": {"agree": 2, "disagree": 0}, "on_each_pair's_order": {"agree": 1, "disagree": 0}, "mean_difference": -0.2, "mean_absolute_difference_as_percent_of_the_mean_size": 8.7, "mean_absolute_difference_in_changes_between_members_as_percent_of_their_mean_size": 6.6}}}, {"quantity": "the reaction energy, in eV", "methods_and_checks": ["Plane-wave PAW DFT, with waves that fade out about a cutoff of 510 eV and end at 561, the one k-point (¼, ¼, ¼) and 0.01 eV of Gaussian smearing. A learned potential proposed each route, and r²SCAN and HSE06 each relaxed its ends and its elastic band, unless a member's note says otherwise. The other hybrids are single points on HSE06's path, and the other functionals on r²SCAN's. Each member has its own lowest route, so the partner atoms can differ, as well as what the series changes. A route has a start and an end. Each is this route's own local minimum, with the reactants or the products side by side, and their lowest form can lie well under it. A site alone was relaxed once from the clean stack's structure, with no search for lower forms. Against 10 measured activation energies of H₂'s reaction with dangling bonds and of the H's loss, with zero-point terms, HSE06 was 0.35 eV off on average (16% of their size). That missed our marks, but beat predicting no change between like cases. The others' mean misses were: HISS 0.36 eV (17%), r²SCAN 0.39 eV (18%). At the Si and Ge of a channel, its barriers counted from H₂ in the gas were on average 0.33 eV too low (21%), and its energies to free an H atom 0.48 eV too high (18%). Some of the measured barriers count from H₂ dissolved in the oxide, which could move that first error by 0.1 eV (6%) either way. Those are all in Si, SiGe, SiC or SiO₂, and no other material's, passivant's or step's energy was checked."], "members": [{"member": "at a depth of -0.6 Å (O128, which was bonded to one Al and one Si)", "HSE06": -1.14, "HISS": -1.2, "r²SCAN": -1.16, "r²SCAN+rVV10": -1.14, "RPBE": -1.1}, {"member": "at a depth of 0.5 Å (O196, which was bonded to one Al and one Si)", "HSE06": -0.31, "HISS": -0.45, "r²SCAN": -0.35, "r²SCAN+rVV10": -0.35, "RPBE": 0.05}], "agreement": {"margin": 0.05, "all methods": {"on_each_member's_sign": {"agree": 1, "disagree": 0, "too_close_to_tell": 1}, "on_each_pair's_order": {"agree": 1, "disagree": 0}}, "HISS against HSE06": {"on_each_member's_sign": {"agree": 2, "disagree": 0}, "on_each_pair's_order": {"agree": 1, "disagree": 0}, "mean_difference": -0.1, "mean_absolute_difference_as_percent_of_the_mean_size": 13.8, "mean_absolute_difference_in_changes_between_members_as_percent_of_their_mean_size": 9.6}, "r²SCAN against HSE06": {"on_each_member's_sign": {"agree": 2, "disagree": 0}, "on_each_pair's_order": {"agree": 1, "disagree": 0}, "mean_difference": -0.03, "mean_absolute_difference_as_percent_of_the_mean_size": 4.1, "mean_absolute_difference_in_changes_between_members_as_percent_of_their_mean_size": 2.4}, "r²SCAN+rVV10 against HSE06": {"on_each_member's_sign": {"agree": 2, "disagree": 0}, "on_each_pair's_order": {"agree": 1, "disagree": 0}, "mean_difference": -0.02, "mean_absolute_difference_as_percent_of_the_mean_size": 2.8, "mean_absolute_difference_in_changes_between_members_as_percent_of_their_mean_size": 4.8}, "RPBE against HSE06": {"on_each_member's_sign": {"agree": 1, "disagree": 0, "too_close_to_tell": 1}, "on_each_pair's_order": {"agree": 1, "disagree": 0}, "mean_difference": 0.2, "mean_absolute_difference_as_percent_of_the_mean_size": 27.6, "mean_absolute_difference_in_changes_between_members_as_percent_of_their_mean_size": 38.6}}}, {"quantity": "the top's height over the separated reactants, with the site neutral, any molecule in the gas and any carrier at the band edge of amorphous Al₂O₃, in eV", "methods_and_checks": ["Plane-wave PAW DFT, with waves that fade out about a cutoff of 510 eV and end at 561, the one k-point (¼, ¼, ¼) and 0.01 eV of Gaussian smearing. A learned potential proposed each route, and r²SCAN and HSE06 each relaxed its ends and its elastic band, unless a member's note says otherwise. The other hybrids are single points on HSE06's path, and the other functionals on r²SCAN's. Each member has its own lowest route, so the partner atoms can differ, as well as what the series changes. A route has a start and an end. Each is this route's own local minimum, with the reactants or the products side by side, and their lowest form can lie well under it. A site alone was relaxed once from the clean stack's structure, with no search for lower forms. Against 10 measured activation energies of H₂'s reaction with dangling bonds and of the H's loss, with zero-point terms, HSE06 was 0.35 eV off on average (16% of their size). That missed our marks, but beat predicting no change between like cases. The others' mean misses were: HISS 0.36 eV (17%), r²SCAN 0.39 eV (18%). At the Si and Ge of a channel, its barriers counted from H₂ in the gas were on average 0.33 eV too low (21%), and its energies to free an H atom 0.48 eV too high (18%). Some of the measured barriers count from H₂ dissolved in the oxide, which could move that first error by 0.1 eV (6%) either way. Those are all in Si, SiGe, SiC or SiO₂, and no other material's, passivant's or step's energy was checked."], "members": [{"member": "at a depth of -0.6 Å (O128, which was bonded to one Al and one Si)", "HSE06": 1.47, "HISS": 1.55, "r²SCAN": 1.36, "r²SCAN+rVV10": 1.26, "RPBE": 1.71}, {"member": "at a depth of 0.5 Å (O196, which was bonded to one Al and one Si)", "HSE06": 2.46, "HISS": 2.54, "r²SCAN": 2.36, "r²SCAN+rVV10": 2.27, "RPBE": 2.74}], "agreement": {"margin": 0.05, "all methods": {"on_each_member's_sign": {"agree": 2, "disagree": 0}, "on_each_pair's_order": {"agree": 1, "disagree": 0}}, "HISS against HSE06": {"on_each_member's_sign": {"agree": 2, "disagree": 0}, "on_each_pair's_order": {"agree": 1, "disagree": 0}, "mean_difference": 0.08, "mean_absolute_difference_as_percent_of_the_mean_size": 4.1, "mean_absolute_difference_in_changes_between_members_as_percent_of_their_mean_size": 0.0}, "r²SCAN against HSE06": {"on_each_member's_sign": {"agree": 2, "disagree": 0}, "on_each_pair's_order": {"agree": 1, "disagree": 0}, "mean_difference": -0.105, "mean_absolute_difference_as_percent_of_the_mean_size": 5.3, "mean_absolute_difference_in_changes_between_members_as_percent_of_their_mean_size": 1.0}, "r²SCAN+rVV10 against HSE06": {"on_each_member's_sign": {"agree": 2, "disagree": 0}, "on_each_pair's_order": {"agree": 1, "disagree": 0}, "mean_difference": -0.2, "mean_absolute_difference_as_percent_of_the_mean_size": 10.2, "mean_absolute_difference_in_changes_between_members_as_percent_of_their_mean_size": 2.0}, "RPBE against HSE06": {"on_each_member's_sign": {"agree": 2, "disagree": 0}, "on_each_pair's_order": {"agree": 1, "disagree": 0}, "mean_difference": 0.26, "mean_absolute_difference_as_percent_of_the_mean_size": 13.2, "mean_absolute_difference_in_changes_between_members_as_percent_of_their_mean_size": 4.0}}}]}